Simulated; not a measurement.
{"material": "amorphous Ti₆₆Hf₁₉Y₁₅ oxide", "nominal_atomic_percent": {"Hf": 6.5, "O": 65.81, "Ti": 22.56, "Y": 5.13}, "how_its_cells_were_made": "The learned potential PET-MAD-S 1.6 cooled 6 melts of about 100 atoms (starting temperature 3000 to 3400 K) at 67 to 75 K/ps, with its pressure corrected to DFT's, to 45% of their starting temperature, and then to 300 K in a few ps. VASP, in r²SCAN+rVV10 without spin, then relaxed each glass's atoms and volume at 0 K. Springs kept the hot anions from pairing. So fast a quench leaves more disorder than a real glass has, and the composition may really crystallise or unmix.", "cell": "Number 1 of 6. One cell's values scatter about the glass's.", "atoms_in_the_cell": {"Hf": 6, "O": 67, "Ti": 23, "Y": 6}, "structure": {"method": "A learned potential's quench, last relaxed in r²SCAN+rVV10 by our DFT code.", "cubic_cell_side_angstrom": 10.514, "positions_angstrom": {"Hf": [[6.61, 9.95, 1.42], [1.03, 1.54, 2.5], [3.26, 2.79, 4.87], [0.79, 7.32, 4.77], [7.23, 4.7, 0.23], [9.72, 1.85, 5.32]], "O": [[4.18, 3.26, 2.44], [3.95, 5.94, 1.88], [10.05, 0.08, 1.96], [9.23, 2.77, 3.55], [1.03, 5.58, 1.7], [3.64, 5.03, 8.54], [4.83, 8.98, 2.1], [5.34, 3.61, 10.45], [7.67, 9.34, 6.61], [2.24, 0.48, 7.98], [2.35, 1.42, 0.84], [8.91, 0.03, 4.6], [6.72, 2.91, 7.98], [7.64, 1.77, 5.93], [8.22, 8.74, 0.65], [1.83, 6.65, 10.07], [4.45, 2.72, 6.83], [3.07, 9.63, 10.13], [9.37, 8.11, 5.01], [4.89, 0.84, 1.15], [9.66, 3.39, 6.62], [5.89, 9.93, 4.57], [7.4, 7.66, 8.73], [5.64, 7.5, 6.72], [8.3, 6.02, 7.04], [5.46, 2.26, 4.63], [10.37, 2.61, 1.29], [7.68, 8.71, 2.88], [10.05, 7.56, 2.44], [7.06, 3.45, 1.89], [5.13, 6.9, 4.1], [8.88, 6.11, 10.31], [6.26, 5.26, 9.1], [1.54, 6.38, 6.38], [8.4, 10.38, 8.88], [9.95, 0.65, 6.95], [0.16, 8.49, 10.48], [7.27, 0.96, 2.69], [2.71, 0.3, 3.02], [5.57, 4.88, 6.76], [6.63, 6.21, 1.42], [0.81, 9.18, 3.74], [4.58, 7.15, 10.11], [7.26, 4.19, 4.77], [0.35, 0.34, 9.7], [3.1, 8.43, 4.69], [2.42, 8.41, 1.81], [3.74, 2.15, 9.15], [0.94, 1.18, 4.55], [3.93, 4.61, 4.62], [5.18, 10.22, 7.83], [8.07, 0.88, 0.48], [10.3, 5.39, 4.83], [0.67, 2.85, 8.99], [2.26, 6.4, 3.65], [7.81, 6.32, 3.68], [10.51, 5.38, 8.33], [3.31, 8.11, 7.87], [1.05, 9.16, 6.16], [8.61, 3.36, 10.22], [9.92, 8.25, 7.86], [1.85, 3.57, 6.15], [3.33, 0.78, 5.68], [9.03, 5.08, 2.0], [5.98, 9.5, 10.03], [2.66, 4.09, 0.54], [1.85, 3.25, 3.33]], "Ti": [[1.02, 7.45, 1.19], [6.6, 6.25, 7.61], [9.54, 9.34, 3.29], [5.01, 3.73, 8.49], [8.24, 6.98, 1.85], [2.5, 4.81, 2.48], [9.2, 6.7, 8.54], [2.16, 10.03, 4.88], [4.36, 8.7, 9.23], [3.8, 7.55, 3.04], [6.76, 0.88, 4.44], [4.08, 2.57, 0.81], [6.99, 9.42, 8.39], [8.85, 4.76, 3.81], [3.39, 5.76, 10.2], [0.53, 4.71, 6.59], [9.42, 10.03, 0.08], [1.75, 1.55, 9.45], [3.45, 10.14, 1.46], [6.36, 3.19, 6.07], [9.49, 9.46, 6.42], [3.94, 0.99, 7.5], [8.47, 2.29, 1.67]], "Y": [[3.78, 6.42, 6.14], [6.94, 8.03, 4.91], [5.7, 4.85, 3.2], [0.13, 4.45, 10.51], [1.41, 8.93, 8.53], [8.86, 2.1, 8.41]]}}, "density": {"method": "The volume that VASP's r²SCAN+rVV10 gave after the learned potential's quench.", "known_error": "It was 4% from the measured density (root mean square) in 45 oxide glasses and dense films.", "g_per_cm3": 5.4}, "thermal_conductivity": {"method": "Calculated by the harmonic theory of Allen and Feldman, in r²SCAN+rVV10 without spin, by our plane-wave PAW DFT code. That relaxed the cell's atoms again at its volume, to 0.003 eV/Å, and found its force constants by perturbation theory, at 500 eV and Γ. They were interpolated to 4×4×4 wavevectors, with the long-ranged forces of the Born charges. A mode's diffusivity sums its couplings to the others by the heat flux, and we gave that sum's delta function a Gaussian's standard deviation of 1.2 meV, which is four spacings of the lower half of the modes. The modes have Bose–Einstein statistics, and the structure is frozen at every temperature. Anharmonicity, the long free paths of sound waves, any electrons' heat and a film's interfaces are left out.", "known_error": "It usually reads low, and it failed its check on films. For about 55 bulk oxide glasses at room temperature, it gave a median 0.8 of the measured value, and 0.65 to 1.1 for eight in ten. About a quarter of those were measured as diffusivities, which we multiplied by our own heat capacities. For 19 oxide and nitride films the median was 0.8 too, but that range was 0.5 to 1.6, and it predicted the changes between one laboratory's films no better than assuming none. In–Zn and In–Ga–Zn oxides read 0.45 to 0.75, and no oxide of Hf or Zr could be checked. Other temperatures are nearly unchecked, and the cold values can be much lower still, as Si₃N₄'s was at 100 K.", "at_300_k_w_per_m_k": 1.07, "along_x_y_and_z_at_300_k_w_per_m_k": [1.03, 1.1, 1.07], "by_temperature_w_per_m_k": {"100 K": 0.472, "150 K": 0.695, "200 K": 0.861, "250 K": 0.98, "300 K": 1.07, "400 K": 1.17, "500 K": 1.23, "600 K": 1.27}}, "dielectric_response": {"method": "Perturbation theory in r²SCAN+rVV10 by our DFT code, on a shifted 2×2×2 mesh, with the ions' part from the harmonic modes at Γ. One soft mode can dominate that part in a cell.", "known_error": "These weren't themselves checked against measurements. In 356 oxide cells both constants were a median 2% above those of a method in VASP, whose static constant erred by about 25% against measured oxides. That one was 1.6 to 1.8 times too high for five of nine films with much La or Zr, and only 0.4 to 0.6 of the four highest measured constants, those of Nb₂O₅, SrTa₂O₆, LaLuO₃ and a bismuth borate.", "electronic_dielectric_constant": 5.21, "static_dielectric_constant": 30.3, "mean_born_charges_e": {"Hf": 5.3, "O": -2.58, "Ti": 5.03, "Y": 4.23}}, "run_times": ["r²SCAN+rVV10 relaxation, perturbation theory with a field and Allen–Feldman sums in our DFT code (102 atoms): 595 s on 16 vCPUs (AMD EPYC)."]}